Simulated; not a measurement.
{"formula": "AgInGa4Te8", "space_group": "C2", "property": "piezoelectric response", "method": {"name": "r²SCAN+rVV10, from the Berry phases and stresses of strained cells, the Born charges and the vibrations at Γ, at 0 K, with the response to a field in r²SCAN", "program": "dft", "known_error": "In our tests of r²SCAN on three crystals like wurtzite, d₃₃ was 2 to 20% from the measured one, and a soft crystal's coefficients, or those whose electrons' and atoms' parts largely cancel, can be much further off."}, "notes": ["The coefficients are the independent ones of one domain, in Voigt's notation, with x along a and y in the plane of a and b. e is for a held strain, and d for a free crystal. Both change sign in the inverted crystal.", "The values leave out spin–orbit coupling.", "The remaining notes are on the crystal's structure and ground state.", "r²SCAN+rVV10 puts Cu's and Ag's filled d levels too high, so such a compound's gap is typically 0.6 to 1.1 eV too narrow, and can close.", "With spin–orbit coupling a gap in r²SCAN+rVV10 is usually too narrow, so it needn't be nearer the real one than the gap without."], "caution": "Some of these results are doubtful; see the notes after them.", "structure": {"cell": {"a": 8.652, "b": 11.828, "c": 8.65, "beta": 90.25}, "sites": [["Ag", "2a", 0, 0, 0], ["In", "2b", 0, 0.5052, 0.5], ["Ga", "2a", 0, 0.5145, 0], ["Ga", "2b", 0, 0.99, 0.5], ["Ga", "4c", 0.2379, 0.7528, 0.2463], ["Te", "4c", 0.0079, 0.366, 0.2352], ["Te", "4c", 0.0204, 0.8635, 0.7429], ["Te", "4c", 0.2319, 0.1395, 0.4861], ["Te", "4c", 0.2452, 0.6398, 0.9879]], "relaxed_in": "r²SCAN+rVV10", "starting_structure": "a guess, made by putting other elements into another crystal's structure, and relaxing or resizing it with learned potentials"}, "values": {"largest_longitudinal_e_C_per_m2": 0.08, "largest_longitudinal_d_pC_per_N": 1.7, "largest_shear_d_pC_per_N": 4.1, "size_of_hydrostatic_d_pC_per_N": 0.1, "largest_longitudinal_g_mV_m_per_N": 15.0, "largest_thickness_coupling_k2_percent": 0.1, "largest_shear_thickness_coupling_k2_percent": 0.2, "largest_clamped_film_e31f_C_per_m2": 0.11, "largest_harvesting_figure_GPa": 0.11, "e_C_per_m2": {"e14": 0.01, "e16": 0.05, "e21": 0.1, "e22": -0.03, "e23": -0.09, "e25": 0.01, "e34": -0.05, "e36": 0.01}, "d_pC_per_N": {"d14": 0.3, "d16": 2.0, "d21": 2.5, "d22": -1.1, "d23": -1.5, "d25": 1.0, "d34": -2.0, "d36": 0.3}, "elastic_constants_GPa": {"C11": 58.9, "C12": 28.2, "C13": 12.3, "C22": 50.0, "C23": 27.8, "C33": 58.6, "C44": 26.4, "C55": 13.3, "C66": 26.7, "C15": 0.4, "C25": 0.1, "C35": -0.4, "C46": 0.2}}, "ground_state": {"method": "r²SCAN+rVV10", "program": "dft", "energy_above_hull_meV_per_atom": 0, "magnetic_order": "none"}, "notes_on_the_results": {"notes": ["The longitudinal e is largest in size along (x, y, z) = (−0.06, 0.62, 0.78), at −0.08 C/m². Of that, +0.53 comes from the electrons with the atoms held, and −0.61 from the atoms' shifts.", "A plate's most nearly longitudinal thickness vibration has a coupling k² of up to 0.1%, with the plate's normal along (x, y, z) = (−0.07, 0.61, 0.79). Along it, the static permittivity with the cell held is 12.4, and the stiffness against stretching is 68 GPa. A shear thickness vibration's k² is up to 0.2%, with the normal along (x, y, z) = (−0.56, 0.69, 0.45). Its motion is along (x, y, z) = (0.64, 0.05, 0.77), with an e of 0.07 C/m² in size and a stiffness at zero field of 24.7 GPa. The static permittivity along that normal is 12.6.", "In a film that its substrate holds in the plane, the transverse coefficient e₃₁,f, which is the charge on its faces for a stretch in the plane, is up to 0.11 C/m² in size, with the film's normal along b. With that normal, e₃₁,f is +0.11 C/m² for a stretch along (x, y, z) = (1.00, 0.00, 0.08), against −0.08 for one across that. Of the +0.11, −0.47 comes from the electrons with the atoms held, and +0.58 from the atoms' shifts, to which the vibration at 162 cm⁻¹ (50% Ga and 43% Te, by kinetic energy) gives +0.38. The harvesting figure e₃₁,f²/ε is up to 0.11 GPa, with the normal along b, where the film's relative permittivity is 13.0.", "In size, the largest longitudinal d is 1.7 pC/N, along (x, y, z) = (−0.07, 0.69, 0.72). The largest voltage coefficient g of a plate with electrodes on its faces, which is d over the free crystal's permittivity, both along its normal, is 15.0 mV m/N, along (x, y, z) = (−0.07, 0.67, 0.74). The largest shear coefficient of any cut is 4.1 pC/N in size, with the field along b, and the shear in the plane normal to the field. The hydrostatic coefficient, which is the polarisation that an equal pressure on all sides gives, is 0.1 pC/N in size. For a field along the polar axis, in whichever sense gives the larger result, the least of the three principal strain coefficients is −1.6 pC/N.", "The electrons' and the atoms' parts largely cancel, so e and the figures that follow from it are rough."]}, "run_times": {"this_property": ["r²SCAN+rVV10 finite-difference Γ-point phonons with their ground state (14 atoms, 96 k-points): 6.6 min on 16 vCPUs (AMD EPYC).", "r²SCAN DFPT permittivity and Born charges with their ground state (14 atoms, 96 k-points, further k-points of its own for the field's response): 12 min on 16 vCPUs (Intel Xeon).", "r²SCAN+rVV10 single point with Berry-phase polarisation, 9 runs (14 atoms, 294 k-points): 56 s to 1.8 min each on 16 vCPUs (Intel Xeon), summing to 12 min.", "Together these used 8.3 vCPU-hours."]}}